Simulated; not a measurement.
{"formula": "Sc2S3", "space_group": "P-1", "property": "point defect", "of": {"defect": "Mg on Sc's site", "site": ["Sc", "2i", 0.3349, 0.7474, 0.7531]}, "method": {"name": "r²SCAN supercell at one k-point, searched from several starting structures in PBEsol, corrected for its size, and set against HSE06's band edges", "program": "VASP 6.6.1, with our DFT code for the band edges and the permittivity, and pydefect 0.10.1 for the correction", "known_error": "Twenty-four acceptors' levels were 0.26 eV from measured ones on average, and mostly too deep; formation energies were 0.5 eV off for Schottky and Frenkel pairs, nearly all in halides, and a like calculation of neutral oxygen vacancies was 0.8 eV off."}, "notes": ["Only the nearest neighbours are listed, so longer bonds may be left out.", "The remaining notes are on the crystal's structure and ground state.", "The gap in r²SCAN is typically 20 to 30% too narrow, by our tests."], "caution": "Some of these results are doubtful; see the notes after them.", "structure": {"cell": {"a": 6.41, "b": 6.409, "c": 12.266, "alpha": 79.98, "beta": 85.02, "gamma": 60.04}, "sites": [["Sc", "1a", 0, 0, 0], ["Sc", "1g", 0, 0.5, 0.5], ["Sc", "2i", 0.3324, 0.3327, 0], ["Sc", "2i", 0.3329, 0.8409, 0.4778], ["Sc", "2i", 0.3349, 0.7474, 0.7531], ["S", "2i", 0.0086, 0.7069, 0.8806], ["S", "2i", 0.0258, 0.1134, 0.6186], ["S", "2i", 0.3214, 0.4858, 0.6185], ["S", "2i", 0.3335, 0.0309, 0.8806], ["S", "2i", 0.343, 0.6171, 0.1213], ["S", "2i", 0.3467, 0.218, 0.3815]], "relaxed_in": "r²SCAN", "starting_structure": "a guess, made by putting other elements into another crystal's structure, and relaxing or resizing it with learned potentials"}, "values": {"host_band_gap_eV": 2.23, "stable_charges": [0, -1], "transition_levels": [{"charges": "0/-1", "above_valence_band_eV": 0.02, "below_conduction_band_eV": 2.21, "kind": "shallow acceptor"}], "formation_energy_with_fermi_level_at_valence_band_top_eV": {"+1": 1.81, "0": 1.37, "-1": 1.39}, "formation_energy_with_fermi_level_in_mid_gap_eV": 0.28, "growth_for_these_energies": {"favours_the_defect": "most", "chemical_potentials_from_elements_at_0_K_eV": {"Mg": -3.51, "Sc": -5.46}, "in_equilibrium_with": ["elemental S", "solid MgSc₂S₄ from the Materials Project"]}}, "ground_state": {"method": "r²SCAN", "program": "our DFT code", "energy_above_hull_meV_per_atom": 12, "magnetic_order": "none"}, "notes_on_the_results": {"notes": ["Charges from +3 to −1 were calculated, in a supercell of 60 atoms whose images lie 11.1 Å apart. There, at one mean-value k-point, away from Γ, VASP relaxed 17 defect structures with PBEsol, and then, with r²SCAN, the best at each charge that the defect held. A relaxation stops, often at its first step in the second functional, once it is predicted to gain under 4 meV more in the first or 8 meV in the second, and that gain is counted. One that runs out of steps may have up to 50 meV left. The size correction (after Kumagai and Oba) uses a static permittivity of 19 to 20 by axis. Of three sites it is on the one that is lowest at a charge of −1, by 0.20 and 0.29 eV in PBEsol. Its other charges were started only there, and on another site its levels may differ. Of the five sites that Sc has, only three were calculated.", "Aligned by the mean electrostatic potential, HSE06's valence-band top lies 0.30 eV below r²SCAN's, and its conduction-band bottom 0.32 eV above r²SCAN's, whose gap is 1.61 eV with the supercell's settings. Unless it is said below, a deep level stays put while those edges move, so its depth changes by that edge's shift.", "The level (0/−1) is shallow: no deeper state of its hole was found by a search that began in PBEsol, and a hydrogen-like model with a calculated band mass of 0.65 free-electron masses binds it by roughly 0.023 eV. No positive state was found to be stable in the gap (though the crossing (+1/−1) lies only 0.21 eV inside the valence band).", "At a charge of −1, it has 6 S at 2.59 to 2.64 Å, where Sc had 6 S at 2.56 to 2.59 Å.", "At a charge of +1 it or the atoms near it can rearrange, but the best such structure that was found misses being stable by 0.44 eV where it comes nearest: it has 6 S at 2.44 to 2.67 Å, where Sc had 6 S at 2.56 to 2.59 Å, and lies 0.3 Å off the site, and 2 S atoms have moved 0.8 to 0.9 Å off their sites, and two S have formed a bond of 2.12 Å.", "These numbers aren't settled, and are only for information. With the Fermi level at the valence-band top, the formation energy came out at 2.07 eV at a charge of +2.", "With the Fermi level at the valence-band top, the formation energy is 2.58 eV at a charge of +3. By these runs that charge is never stable, and in a larger cell the defect may not keep it.", "With the Fermi level less than 0.84 eV below the conduction-band bottom its energy is below zero, so it would form until it had pushed the Fermi level back.", "The remaining notes are on the crystal's structure and ground state.", "The crystal lies 12 meV per atom above another structure of this formula, one from the Materials Project in space group Fddd."]}, "run_times": {"this_property": ["Our DFT code, r²SCAN single point (20 atoms, 24 k-points): 12 s on 4 vCPUs (AMD EPYC).", "Our DFT code, HSE06 single point with band energies (20 atoms, 30 k-points, bands at 5 k-points): 3.9 min on 32 vCPUs (AMD EPYC).", "Our DFT code, r²SCAN single point with band energies (20 atoms, 60 k-points, bands at 4 k-points): 14 s on 16 vCPUs (AMD EPYC).", "Our DFT code, r²SCAN DFPT Γ-point phonons, permittivity and Born charges with their ground state (20 atoms, 40 k-points, further k-points of its own for the field's response): 1.8 min on 16 vCPUs (AMD EPYC).", "pydefect, finite-size charge corrections, 25 runs: 2 to 4 s each on 4 vCPUs (AMD EPYC), summing to 61 s.", "Its runs, timed or not, include those on the perfect crystal, and any on an element, but not those behind its hull of competing phases."]}}